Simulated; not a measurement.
{"formula": "HfS2", "space_group": "R-3m", "property": "effective masses", "method": {"name": "r²SCAN+rVV10 without spin–orbit coupling or phonons, as the bare bands' conductivity masses, averaged over each edge's carriers at 300 K", "program": "The DFT code and BoltzTraP2 26.3.1", "known_error": "In our tests against HSE06 with spin–orbit coupling, r²SCAN's mean masses were 8% off for the electrons of 12 semiconductors and 13% off for the holes of nine, which were mostly too light."}, "notes": ["A carrier's mass is the harmonic mean over directions.", "The distance to the next band is the least at one k-point, among the states within 0.1 eV of the edge.", "Coordinates of k are in the reciprocal axes of the conventional cell.", "The remaining notes are on the crystal's structure and ground state.", "The gap in r²SCAN+rVV10 is typically 20 to 30% too narrow, by our tests."], "caution": "The crystal's structure or ground state is in some doubt; see the notes after the results.", "structure": {"cell": {"a": 3.633, "c": 18.021}, "sites": [["Hf", "3a", 0, 0, 0], ["S", "6c", 0, 0, 0.2536]], "relaxed_in": "r²SCAN+rVV10", "starting_structure": "a calculated one from the Alexandria database"}, "values": {"electron_mass_mₑ": 0.49, "electron_masses_by_direction_mₑ": {"in the ab plane": 0.41, "along c": 0.83}, "electron_density_of_states_mass_mₑ": 1.5, "effective_density_of_conduction_states_at_300_K_per_cm3": 4.6e+19, "conduction_bottom_at": "zone-boundary point k = (0, 0.5, 1)", "distance_to_the_next_conduction_band_eV": 2.88, "hole_mass_mₑ": 0.86, "hole_masses_by_direction_mₑ": {"in the ab plane": 1.9, "along c": 0.41}, "hole_density_of_states_mass_mₑ": 3.0, "effective_density_of_valence_states_at_300_K_per_cm3": 1.3e+20, "valence_top_at": "near k = (0.06, 0.06, 0)", "distance_to_the_next_valence_band_eV": 0.0}, "ground_state": {"method": "r²SCAN+rVV10", "program": "dft", "energy_above_hull_meV_per_atom": 7, "magnetic_order": "none"}, "notes_on_the_results": {"notes": ["The remaining notes are on the crystal's structure and ground state.", "The crystal lies 7 meV per atom above another structure of this formula, in space group P-3m1."]}, "run_times": {"this_property": ["r²SCAN+rVV10 single point with band energies, 6 runs (3 atoms, 196 k-points): from 4 s (bands at 98 k-points) to 8 s (bands at 320 k-points) on 4 vCPUs (AMD EPYC), summing to 36 s.", "BoltzTraP2, band interpolation and Boltzmann transport (3 atoms, 4 bands, 585 irreducible k-points): 7 s on 4 vCPUs (AMD EPYC).", "Together these used 2.9 vCPU-minutes."]}}